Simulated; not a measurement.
{"series": "Guests put into the same voids of amorphous Ru₃₇Ta₃₇N₂₆, in which only the guest changes", "guest": "Y", "host": "amorphous Ru₃₇Ta₃₇N₂₆", "what": "One extra Y atom, put in turn into each cell's roomiest void and the roomiest that lies 4.5 Å or more from that, and the lowest way that was found out of the place in which it comes to rest. That can be the site of a host atom, which it has pushed away. These are single hops, often uphill or with neighbours moving too, and not a path across the film.", "method": "Plane-wave PAW DFT in our DFT code, in neutral cells at the host's own lattice, with a Gaussian smearing of 0.1 eV and no vibrational terms. r²SCAN relaxed the atoms to about 0.025 eV/Å, and ran climbing-image elastic bands to 0.06, at the one k-point (¼, ¼, ¼) and without the program's default test that a top has only one unstable direction. Its energies are single points with a search for lower electronic states, on a shifted 2×2×2 mesh, with a smooth cutoff centred on 510 eV, and are extrapolated to no smearing. PBEsol and RPBE have the same structures, scaled to the host's volume in that functional, with no relaxation or search of their own, so a very low barrier can come out negative. They start from r²SCAN's state, or for a foreign guest from V to Ni afresh, with a moment on it.", "search": "The learned potential PET-MAD-S 1.6 let the guest fall, up to six times, to any lower state that it found within 2 Å or behind a barrier under 0.3 eV. It then pulled it in up to 16 directions until it rested in a well 2 Å or more away, and relaxed up to six of those paths. r²SCAN ran up to four of the lowest. From r²SCAN's start, another learned potential then made bands to up to 32 points around the guest, and r²SCAN ran up to three of the lowest. Where r²SCAN met a lower start, both searches proposed again from there, for up to six rounds in all. r²SCAN's lowest band from the last start that moves the guest 1.8 Å or more is given, with any that ends in a well preferred.", "definitions": "The solution energy is the cell's with the guest, less the host's and that of an atom of the guest's element. Where the host relaxed to a lower state once the guest was taken out, that state is the reference (host_settled_by_eV). The barrier is the path's top over its start, and the top over the element is the sum of those two. Any settling of the glass along the path counts in its top and end. Where the guest's resting place includes the chief moves of a still lower state, which the same cell reached once a guest was taken out in another run, that one is the reference (host_settled_in_another_run_by_eV). An element's reference is its crystal, relaxed in each functional: hexagonal close-packed Y (μB an atom: 0.7 in r²SCAN, though the real metal is no magnet). A rate is (kT/h) exp(−barrier/kT), with that prefactor assumed, for a guest that is already at the start. It ignores the hop back, and so is no rate of diffusion. Neighbours lie within 0.45 Å of the sum of the two covalent radii. Charges and volumes are Bader's, and are null where the program warned of unstable basins at or beside the guest, and for Be, whose charges proved erratic. Moments are Hirshfeld's, and in a host that is otherwise no magnet a small one on the cell alone may be an artefact. atoms_near lists those within 3.6 Å of the guest, by their x, y and z from it in Å. band is at the one k-point, and gives each image's distance of the guest from its start in Å, and its energy in eV. Of the other bands, an unfinished one was usually stopped as too high, so its top is no saddle, and one to no well ends under 0.05 eV below its top. band's_warnings are the program's own codes. estimated_change_at_a_relaxed_volume_eV comes from the pressures and the bulk modulus, and isn't included in any value.", "lab_check": "This missed its check. It rests on three loose measurements of Cu's activation energy, with a mark of 25% on average. The last probably includes the energy of solution, and our mean top over the element is 58% under it. We found no value that we could use for amorphous Ta–N, Ta–Si–N, Ti–Si–N, W–N or a carbide. In 32 scored cases in metallic glasses the same barrier was on average 53% off, and too low in all. So these single hops' barriers and rates shouldn't be taken for those of long-range diffusion. No solution energy was checked.", "known_errors": "Sites differ, so in nitrides and carbides a case's mean solution energy has a standard error of about 0.24 eV (34% of its typical size), and its mean barrier one of 0.23 eV (18%). In other hosts those are 0.16 eV (26%) and 0.18 eV (16%). A missed path leaves a barrier too high, and a missed site leaves a solution energy too high and usually its barrier too low. A settling of the glass that no run exposed counts as binding, and leaves a solution energy too low. The later rounds of the search lowered the first round's top by over 0.1 eV in 161 of 791 voids. In 5% of hops the motion across the top is chiefly the host's, so the barrier of the guest's own step may differ. In 15 cases, a search twice as hard from another seed moved 90 solution energies by a mean of 0.24 eV (31% of their mean size): 22 down and 14 up by over 0.1 eV, and at worst by 2.0. It moved 88 barriers by a mean of 0.29 eV (22% of their mean size): 22 down and 24 up by over 0.1 eV, and at worst by 2.5. It moved those 15 cases' mean barriers by a mean of 0.16 eV (12% of their mean size). Going from the one k-point to the mesh moved 1309 barriers of voids and vacancies by a mean of 0.05 eV (5% of their mean size), and a 3×3×3 mesh then moved 16 voids' barriers by a mean of 0.02 eV (1% of their mean size). VASP's r²SCAN, on the same structures, differed from 23 barriers by a mean of 0.005 eV (0.5% of their mean size). The test of a top's order left 13 voids' barriers unchanged, 12 of them in metallic glasses. Three more, in trial cells of nitrides, gave no comparison, as the repeat found a lower start. No larger cell was tried.", "the_host": {"cells": "3 periodic cells with no surface, chosen from four or five for a low energy and no strong Bragg peak, though so small a cell can be partly ordered or demixed. Learned potentials quenched them from the melt (NEP89, under 1 GPa, at about 40 and 100 K/ps), with springs to keep hot anions from pairing. The learned PET-MAD-S 1.6 annealed each briefly and kept whichever of 540 or more local disturbances, swaps of unlike atoms among them, lowered it, and r²SCAN relaxed it to about zero stress. Such a glass can still settle further, and a deposited film can be more porous, less pure or crystalline.", "atoms_in_a_cell": {"N": 28, "Ru": 40, "Ta": 40}, "in_r²SCAN_without_spin": {"density_g_cm3": 13.24, "one_cell's_rough_bulk_modulus_GPa": 230, "states_at_the_Fermi_level_per_eV_and_atom": 0.48, "mean_Bader_charges_e": {"N": -1.59, "Ru": -0.57, "Ta": 1.68}}}, "over_the_voids": {"solution_energy_eV": {"count": 6, "mean": {"r²SCAN": -0.66, "PBEsol": -0.78, "RPBE": -0.49}, "r²SCAN's_range": [-2.43, 1.03], "r²SCAN's_standard_error": 0.52, "methods'_agreement_beyond_0.05_eV": {"on_each_member's_sign": {"agree": 4, "disagree": 2}, "on_each_pair's_order": {"agree": 14, "disagree": 1}}}, "barrier_eV": {"count": 6, "mean": {"r²SCAN": 2.73, "PBEsol": 2.72, "RPBE": 2.4}, "r²SCAN's_range": [1.97, 3.3], "r²SCAN's_standard_error": 0.19, "methods'_agreement_beyond_0.05_eV": {"on_each_member's_sign": {"agree": 6, "disagree": 0}, "on_each_pair's_order": {"agree": 9, "disagree": 6}}}, "top_over_the_element_eV": {"count": 6, "mean": {"r²SCAN": 2.07, "PBEsol": 1.94, "RPBE": 1.92}, "r²SCAN's_range": [0.47, 3.98], "r²SCAN's_standard_error": 0.59, "methods'_agreement_beyond_0.05_eV": {"on_each_member's_sign": {"agree": 6, "disagree": 0}, "on_each_pair's_order": {"agree": 15, "disagree": 0}}}}, "voids": [{"cell": 1, "solution_energy_eV": {"r²SCAN": -0.55, "PBEsol": -0.44, "RPBE": -0.73}, "barrier_eV": {"r²SCAN": 1.97, "PBEsol": 1.73, "RPBE": 1.82}, "top_over_the_element_eV": {"r²SCAN": 1.41, "PBEsol": 1.29, "RPBE": 1.09}, "end_over_start_eV": {"r²SCAN": 0.67, "PBEsol": 0.35, "RPBE": 0.69}, "log10_of_the_hop's_rate_per_s": {"100 °C": {"r²SCAN": -13.7, "PBEsol": -10.5, "RPBE": -11.7, "spread": 3.2}, "400 °C": {"r²SCAN": -1.6, "PBEsol": 0.2, "RPBE": -0.5, "spread": 1.8}}, "host_settled_in_another_run_by_eV": {"r²SCAN": 0.14}, "in_r²SCAN": {"start's_distance_from_the_void_Å": 0.8, "at_the_start": {"neighbours": {"N": {"count": 3, "shortest_Å": 2.21, "mean_Å": 2.36}, "Ru": {"count": 5, "shortest_Å": 2.67, "mean_Å": 2.94}, "Ta": {"count": 7, "shortest_Å": 2.94, "mean_Å": 3.38}}, "charge_e": 1.67, "volume_Å³": 13.2, "moment_μB": 0.0}, "host_atoms_displaced_over_1_Å_at_the_start": {"N": 2, "Ru": 1}, "rise_in_the_cell's_pressure_on_insertion_GPa": 6.33, "estimated_change_at_a_relaxed_volume_eV": {"solution_energy": -0.72, "barrier": 0.04}, "at_the_top": {"neighbours": {"N": {"count": 5, "shortest_Å": 2.2, "mean_Å": 2.46}, "Ru": {"count": 5, "shortest_Å": 2.88, "mean_Å": 3.34}, "Ta": {"count": 9, "shortest_Å": 2.87, "mean_Å": 3.39}}, "charge_e": 1.73, "volume_Å³": 13.4, "moment_μB": 0.0, "atoms_near": "N 0.65 -1.73 -1.20; N -1.04 2.03 1.07; N 1.53 -0.98 1.76; N -1.14 1.16 -1.94; N 2.49 0.29 -0.38; Ta -2.54 0.63 1.18; Ru 0.00 -2.35 1.67; Ta 2.40 -1.78 -0.08; Ru 0.80 1.07 -2.68; Ta 2.07 2.29 -0.95; Ta -1.34 2.82 -0.91; Ta 2.74 0.71 1.84; Ru 0.32 -0.41 3.40; Ta 0.37 2.28 2.56; N 0.49 3.49 -0.52; Ru -2.15 -2.80 0.57"}, "moving_most_across_the_top": "N, 2.5 Å from the guest", "at_the_end": {"neighbours": {"N": {"count": 6, "shortest_Å": 2.29, "mean_Å": 2.39}, "Ru": {"count": 3, "shortest_Å": 2.83, "mean_Å": 3.0}, "Ta": {"count": 7, "shortest_Å": 2.85, "mean_Å": 3.17}}, "charge_e": 1.77, "volume_Å³": 11.9, "moment_μB": 0.0}, "jump_Å": 2.3, "neighbours_left_behind": 8, "other_atoms_that_moved_over_1_Å": ["N 1.9", "Ta 1.4", "Ta 1.4", "N 1.2", "N 1.2", "Ta 1.1", "N 1.0"], "band": [[0.0, 0.0], [0.1, 1.52], [0.1, 0.81], [0.1, 0.77], [0.2, 0.84], [1.2, 1.58], [1.7, 1.84], [2.0, 1.23], [2.2, 1.11], [2.3, 1.02], [2.3, 0.69]], "moved_with_spin": false, "rise_in_the_cell's_pressure_from_start_to_top_GPa": -0.17}}, {"cell": 1, "took_the_site_of_a_host_atom": "Ta", "solution_energy_eV": {"r²SCAN": 1.03, "PBEsol": 1.05, "RPBE": 0.99}, "barrier_eV": {"r²SCAN": 2.95, "PBEsol": 2.72, "RPBE": 2.27}, "top_over_the_element_eV": {"r²SCAN": 3.98, "PBEsol": 3.77, "RPBE": 3.26}, "end_over_start_eV": {"r²SCAN": 2.74, "PBEsol": 2.39, "RPBE": 2.09}, "log10_of_the_hop's_rate_per_s": {"100 °C": {"r²SCAN": -27.0, "PBEsol": -23.9, "RPBE": -17.7, "spread": 9.3}, "400 °C": {"r²SCAN": -9.0, "PBEsol": -7.2, "RPBE": -3.8, "spread": 5.2}}, "in_r²SCAN": {"start's_distance_from_the_void_Å": 1.8, "at_the_start": {"neighbours": {"N": {"count": 4, "shortest_Å": 2.15, "mean_Å": 2.36}, "Ru": {"count": 4, "shortest_Å": 2.68, "mean_Å": 3.17}, "Ta": {"count": 9, "shortest_Å": 3.04, "mean_Å": 3.16}}, "charge_e": 1.7, "volume_Å³": 12.3, "moment_μB": 0.0}, "host_atoms_displaced_over_1_Å_at_the_start": {"Ru": 2, "Ta": 1}, "rise_in_the_cell's_pressure_on_insertion_GPa": 4.78, "estimated_change_at_a_relaxed_volume_eV": {"solution_energy": -0.43, "barrier": -0.71}, "at_the_top": {"neighbours": {"N": {"count": 3, "shortest_Å": 2.18, "mean_Å": 2.33}, "Ru": {"count": 7, "shortest_Å": 2.77, "mean_Å": 3.4}, "Ta": {"count": 9, "shortest_Å": 2.88, "mean_Å": 3.44}}, "charge_e": 1.73, "volume_Å³": 13.3, "moment_μB": 0.0, "atoms_near": "N 0.50 0.45 -2.07; N -0.11 -1.11 1.92; N 2.52 -0.28 0.55; Ru -2.50 1.18 0.15; Ta 2.48 1.05 -1.04; Ta -2.18 -1.12 1.54; Ru 0.78 2.87 -0.24; Ta 1.84 -0.50 2.37; Ta -1.60 0.82 -2.51; Ru -2.82 -1.32 -1.07; N 0.97 -2.30 -2.31; Ru -1.33 -3.16 0.09; Ta 0.44 2.38 2.61"}, "moving_most_across_the_top": "the guest", "at_the_end": {"neighbours": {"N": {"count": 3, "shortest_Å": 2.34, "mean_Å": 2.5}, "Ru": {"count": 5, "shortest_Å": 2.62, "mean_Å": 3.2}, "Ta": {"count": 7, "shortest_Å": 2.81, "mean_Å": 3.25}}, "charge_e": 1.67, "volume_Å³": 13.9, "moment_μB": 0.0}, "jump_Å": 2.24, "neighbours_left_behind": 8, "other_atoms_that_moved_over_1_Å": ["Ru 2.9"], "band": [[0.0, 0.0], [0.0, 0.32], [0.1, 0.47], [0.1, 0.66], [0.2, 1.38], [0.3, 2.16], [1.2, 2.94], [1.8, 2.81], [2.0, 2.53], [2.1, 2.68], [2.2, 2.65]], "band's_warnings": ["neb_end_point"], "other_bands'_tops_eV": ["3.03"], "moved_with_spin": false, "rise_in_the_cell's_pressure_from_start_to_top_GPa": 2.92}}, {"cell": 2, "doubts": ["Some of these results are doubtful; see the notes after them."], "solution_energy_eV": {"r²SCAN": -2.43, "PBEsol": -2.86, "RPBE": -2.07}, "barrier_eV": {"r²SCAN": 2.9, "PBEsol": 3.15, "RPBE": 2.58}, "top_over_the_element_eV": {"r²SCAN": 0.47, "PBEsol": 0.29, "RPBE": 0.52}, "end_over_start_eV": {"r²SCAN": 2.86, "PBEsol": 3.0}, "log10_of_the_hop's_rate_per_s": {"100 °C": {"r²SCAN": -26.3, "PBEsol": -29.6, "RPBE": -22.0, "spread": 7.6}, "400 °C": {"r²SCAN": -8.6, "PBEsol": -10.4, "RPBE": -6.2, "spread": 4.2}}, "in_r²SCAN": {"start's_distance_from_the_void_Å": 0.2, "at_the_start": {"neighbours": {"N": {"count": 6, "shortest_Å": 2.31, "mean_Å": 2.51}, "Ru": {"count": 2, "shortest_Å": 3.75, "mean_Å": 3.76}, "Ta": {"count": 11, "shortest_Å": 3.05, "mean_Å": 3.41}}, "charge_e": 1.91, "volume_Å³": 13.6, "moment_μB": 0.0}, "host_atoms_displaced_over_1_Å_at_the_start": {}, "rise_in_the_cell's_pressure_on_insertion_GPa": 0.87, "estimated_change_at_a_relaxed_volume_eV": {"solution_energy": -0.02, "barrier": -0.23}, "at_the_top": {"neighbours": {"N": {"count": 6, "shortest_Å": 2.14, "mean_Å": 2.55}, "Ru": {"count": 2, "shortest_Å": 2.62, "mean_Å": 3.01}, "Ta": {"count": 9, "shortest_Å": 2.98, "mean_Å": 3.38}}, "charge_e": 1.84, "volume_Å³": 13.0, "moment_μB": 0.0, "atoms_near": "N -1.64 -0.42 1.31; N -0.25 -1.90 -1.27; N 1.47 0.31 -1.75; Ru 0.77 2.41 0.66; N 0.37 -2.34 1.25; N -1.21 1.05 -2.35; Ta 1.57 -2.50 -0.39; N 2.78 -1.14 0.55; Ta 0.12 -0.57 -3.03; Ta -1.80 1.31 2.38; Ta -0.57 -1.40 2.91; Ta -1.38 -3.02 0.40; Ta -0.90 2.91 -1.45; Ru 0.81 0.76 3.21; Ta 3.32 0.18 -0.96; Ta 3.01 0.57 1.87"}, "moving_most_across_the_top": "the guest", "at_the_end": {"neighbours": {"N": {"count": 5, "shortest_Å": 2.16, "mean_Å": 2.38}, "Ru": {"count": 2, "shortest_Å": 2.68, "mean_Å": 2.9}, "Ta": {"count": 8, "shortest_Å": 2.86, "mean_Å": 3.24}}, "charge_e": 1.8, "volume_Å³": 12.6, "moment_μB": 0.0}, "jump_Å": 3.0, "neighbours_left_behind": 11, "other_atoms_that_moved_over_1_Å": ["Ta 2.2", "N 1.3"], "band": [[0.0, 0.0], [0.0, 0.31], [0.0, 0.23], [0.2, 0.28], [0.1, 0.67], [0.1, 0.96], [0.1, 1.43], [0.7, 1.83], [1.9, 2.71], [2.6, 3.01], [3.0, 2.89]], "other_bands'_tops_eV": ["6.25 (unfinished)", "3.16 (unfinished)"], "proposed_paths_that_gave_no_band": 1, "moved_with_spin": false, "rise_in_the_cell's_pressure_from_start_to_top_GPa": 2.57}, "notes_on_the_results": {"doubts": ["The end lies under 0.05 eV below the top, on the band or in the single points, so the guest may fall straight back."]}}, {"cell": 2, "solution_energy_eV": {"r²SCAN": -1.84, "PBEsol": -2.02, "RPBE": -1.46}, "end_over_start_eV": {"PBEsol": 2.36, "RPBE": 1.73}, "log10_of_the_hop's_rate_per_s": {"100 °C": {"r²SCAN": -20.2, "PBEsol": -26.3, "RPBE": -16.0, "spread": 10.3}, "400 °C": {"r²SCAN": -5.2, "PBEsol": -8.6, "RPBE": -2.9, "spread": 5.7}}, "in_r²SCAN": {"start's_distance_from_the_void_Å": 0.4, "at_the_start": {"neighbours": {"N": {"count": 7, "shortest_Å": 2.25, "mean_Å": 2.43}, "Ru": {"count": 1, "shortest_Å": 3.53, "mean_Å": 3.53}, "Ta": {"count": 9, "shortest_Å": 3.09, "mean_Å": 3.33}}, "charge_e": 2.0, "volume_Å³": 12.4, "moment_μB": 0.0}, "host_atoms_displaced_over_1_Å_at_the_start": {"N": 3, "Ta": 2}, "rise_in_the_cell's_pressure_on_insertion_GPa": 1.67, "estimated_change_at_a_relaxed_volume_eV": {"solution_energy": -0.06, "barrier": -0.26}, "at_the_top": {"neighbours": {"N": {"count": 5, "shortest_Å": 2.25, "mean_Å": 2.35}, "Ru": {"count": 3, "shortest_Å": 2.77, "mean_Å": 3.29}, "Ta": {"count": 8, "shortest_Å": 3.03, "mean_Å": 3.38}}, "charge_e": 1.92, "volume_Å³": 12.6, "moment_μB": 0.0, "atoms_near": "N -0.43 -1.97 1.00; N 0.84 0.77 -2.00; N 2.23 -0.67 0.10; N -2.34 0.31 0.30; N -0.85 -1.62 -1.70; Ru 0.31 1.43 2.35; Ta -0.90 0.06 -2.89; Ta -1.92 -2.51 -0.30; Ta 2.81 0.56 -1.47; Ta 2.62 0.64 1.77; Ta -1.43 -1.32 2.59; Ru 0.53 3.24 -0.60; Ta -2.36 1.46 1.95"}, "moving_most_across_the_top": "Ru, 3.3 Å from the guest", "at_the_end": {"neighbours": {"N": {"count": 6, "shortest_Å": 2.35, "mean_Å": 2.44}, "Ru": {"count": 2, "shortest_Å": 2.8, "mean_Å": 3.24}, "Ta": {"count": 9, "shortest_Å": 2.99, "mean_Å": 3.42}}, "charge_e": 1.95, "volume_Å³": 12.7, "moment_μB": 0.0}, "jump_Å": 2.48, "neighbours_left_behind": 9, "other_atoms_that_moved_over_1_Å": ["N 1.9", "Ru 1.5", "N 1.4", "Ta 1.3", "Ta 1.2"], "band": [[0.0, 0.0], [0.2, 0.06], [0.9, 1.56], [1.8, 2.0], [1.9, 1.64], [1.9, 2.11], [1.9, 2.02], [2.1, 2.2], [2.3, 2.46], [2.4, 2.41], [2.5, 2.11]], "other_bands'_tops_eV": ["3.39", "3.39"], "moved_with_spin": false, "rise_in_the_cell's_pressure_from_start_to_top_GPa": 2.26}}, {"cell": 3, "solution_energy_eV": {"r²SCAN": -0.17, "PBEsol": -0.06, "RPBE": 0.17}, "barrier_eV": {"r²SCAN": 3.3, "PBEsol": 3.07, "RPBE": 2.97}, "top_over_the_element_eV": {"r²SCAN": 3.14, "PBEsol": 3.01, "RPBE": 3.14}, "end_over_start_eV": {"r²SCAN": 2.09, "PBEsol": 1.65, "RPBE": 1.85}, "log10_of_the_hop's_rate_per_s": {"100 °C": {"r²SCAN": -31.7, "PBEsol": -28.6, "RPBE": -27.3, "spread": 4.4}, "400 °C": {"r²SCAN": -11.6, "PBEsol": -9.8, "RPBE": -9.1, "spread": 2.5}}, "in_r²SCAN": {"start's_distance_from_the_void_Å": 1.0, "at_the_start": {"neighbours": {"N": {"count": 7, "shortest_Å": 2.29, "mean_Å": 2.59}, "Ru": {"count": 2, "shortest_Å": 2.99, "mean_Å": 3.01}, "Ta": {"count": 11, "shortest_Å": 2.88, "mean_Å": 3.37}}, "charge_e": 1.83, "volume_Å³": 12.6, "moment_μB": 0.0}, "host_atoms_displaced_over_1_Å_at_the_start": {"N": 2, "Ta": 1}, "rise_in_the_cell's_pressure_on_insertion_GPa": 4.33, "estimated_change_at_a_relaxed_volume_eV": {"solution_energy": -0.36, "barrier": 0.04}, "at_the_top": {"neighbours": {"N": {"count": 4, "shortest_Å": 2.16, "mean_Å": 2.25}, "Ru": {"count": 4, "shortest_Å": 2.78, "mean_Å": 3.18}, "Ta": {"count": 8, "shortest_Å": 2.58, "mean_Å": 3.32}}, "charge_e": 1.64, "volume_Å³": 12.0, "moment_μB": 0.0, "atoms_near": "N -1.35 -1.23 1.14; N -0.60 2.06 -0.52; N 1.29 0.50 1.77; N 2.10 -0.26 -1.16; Ta 0.74 1.31 -2.10; Ta -0.56 0.23 2.70; Ru -1.91 -0.49 -1.95; Ta -0.91 -2.66 -0.46; Ru 0.88 -1.52 -2.37; Ta 2.94 0.10 0.69; Ru -2.23 2.20 0.87; N 0.98 -3.13 0.11; Ta -3.22 -0.58 0.68; N 0.45 -1.74 2.99"}, "moving_most_across_the_top": "the guest", "at_the_end": {"neighbours": {"N": {"count": 4, "shortest_Å": 2.28, "mean_Å": 2.46}, "Ru": {"count": 3, "shortest_Å": 2.66, "mean_Å": 2.88}, "Ta": {"count": 9, "shortest_Å": 2.69, "mean_Å": 3.31}}, "charge_e": 1.54, "volume_Å³": 12.9, "moment_μB": 0.0}, "jump_Å": 3.82, "neighbours_left_behind": 14, "other_atoms_that_moved_over_1_Å": ["N 1.5", "Ta 1.2", "N 1.1"], "band": [[0.0, 0.0], [0.1, 0.24], [0.3, 0.45], [0.5, 0.69], [0.9, 1.27], [1.9, 3.1], [2.7, 3.32], [3.0, 3.14], [3.6, 2.66], [3.8, 2.27], [3.8, 1.98]], "other_bands'_tops_eV": ["3.94"], "moved_with_spin": false, "rise_in_the_cell's_pressure_from_start_to_top_GPa": -0.27}}, {"cell": 3, "solution_energy_eV": {"r²SCAN": -0.03, "PBEsol": -0.36, "RPBE": 0.18}, "barrier_eV": {"r²SCAN": 2.82, "PBEsol": 2.74, "RPBE": 2.64}, "top_over_the_element_eV": {"r²SCAN": 2.79, "PBEsol": 2.38, "RPBE": 2.82}, "end_over_start_eV": {"r²SCAN": 2.23, "PBEsol": 2.13, "RPBE": 2.0}, "log10_of_the_hop's_rate_per_s": {"100 °C": {"r²SCAN": -25.2, "PBEsol": -24.1, "RPBE": -22.8, "spread": 2.4}, "400 °C": {"r²SCAN": -8.0, "PBEsol": -7.4, "RPBE": -6.6, "spread": 1.4}}, "in_r²SCAN": {"start's_distance_from_the_void_Å": 2.9, "at_the_start": {"neighbours": {"N": {"count": 3, "shortest_Å": 2.34, "mean_Å": 2.4}, "Ru": {"count": 5, "shortest_Å": 2.76, "mean_Å": 3.03}, "Ta": {"count": 11, "shortest_Å": 3.08, "mean_Å": 3.59}}, "charge_e": 1.77, "volume_Å³": 13.5, "moment_μB": 0.0}, "host_atoms_displaced_over_1_Å_at_the_start": {"N": 2, "Ru": 2, "Ta": 2}, "rise_in_the_cell's_pressure_on_insertion_GPa": 3.46, "estimated_change_at_a_relaxed_volume_eV": {"solution_energy": -0.23, "barrier": 0.03}, "at_the_top": {"neighbours": {"N": {"count": 1, "shortest_Å": 2.25, "mean_Å": 2.25}, "Ru": {"count": 6, "shortest_Å": 2.64, "mean_Å": 2.99}, "Ta": {"count": 7, "shortest_Å": 2.84, "mean_Å": 3.12}}, "charge_e": 1.39, "volume_Å³": 12.9, "moment_μB": 0.0, "atoms_near": "N -1.17 1.07 -1.60; Ru -1.12 -2.39 -0.10; Ru 1.91 -1.78 0.47; Ru 1.27 0.55 2.39; Ru -0.91 2.08 1.70; Ta 1.29 2.47 0.54; Ta -2.86 0.68 -0.52; Ta 0.62 1.20 -2.70; Ta -0.70 -1.29 2.65; Ta 1.22 -2.05 -2.09; Ta -1.43 -0.83 -2.76; Ru 3.02 0.14 -1.41; N 0.89 3.10 -1.42; Ta -1.27 3.14 -1.14; N -0.64 -2.86 -2.06"}, "moving_most_across_the_top": "Ta, 2.8 Å from the guest", "at_the_end": {"neighbours": {"N": {"count": 1, "shortest_Å": 2.31, "mean_Å": 2.31}, "Ru": {"count": 8, "shortest_Å": 2.74, "mean_Å": 3.1}, "Ta": {"count": 7, "shortest_Å": 2.74, "mean_Å": 3.33}}, "charge_e": 1.5, "volume_Å³": 13.3, "moment_μB": 0.0}, "jump_Å": 2.52, "neighbours_left_behind": 8, "other_atoms_that_moved_over_1_Å": ["Ta 1.9", "Ru 1.4", "Ta 1.2", "Ta 1.1", "N 1.1"], "band": [[0.0, 0.0], [0.1, 0.21], [0.3, 0.41], [0.6, 0.38], [0.6, 0.9], [0.8, 1.39], [1.2, 1.89], [1.6, 2.79], [1.9, 2.25], [2.5, 1.9], [2.5, 2.17]], "band's_warnings": ["neb_end_point"], "other_bands'_tops_eV": ["3.12 (unfinished)"], "moved_with_spin": false, "rise_in_the_cell's_pressure_from_start_to_top_GPa": -0.2}}], "run_times": ["a search for paths on the learned potential PET-MAD-S 1.6 (109 atoms): 5,070 s on 16 vCPUs (AMD EPYC).", "r²SCAN relaxations and elastic bands in our DFT code, for a guest in a void, 11 runs (109 atoms): 45 to 112 s each on one H100.", "searches for saddles and their ends with a learned potential, and not DFT, 7 runs (109 atoms): 5 to 97 s each on one shared H100.", "searches for lower electronic states, and single points in r²SCAN, PBEsol and RPBE, in our DFT code, 7 runs (108 to 109 atoms): 48 to 168 s each on one H100.", "a search for paths on the learned potential PET-MAD-S 1.6 (109 atoms): 2,613 s on 4 vCPUs (AMD EPYC).", "r²SCAN relaxation of an element's crystal in our DFT code (2 atoms): 22 s on 8 vCPUs (AMD EPYC).", "PBEsol relaxation of an element's crystal in our DFT code (2 atoms): 14 s on 8 vCPUs (AMD EPYC).", "RPBE relaxation of an element's crystal in our DFT code (2 atoms): 13 s on 8 vCPUs (AMD EPYC).", "searches for lower electronic states, and single points in r²SCAN, PBEsol and RPBE, in our DFT code, 2 runs (108 atoms): 45 to 55 s each on one H200."]}